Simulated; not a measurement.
{"formula": "Ti4P3", "space_group": "I-43d", "property": "surface energy and work function", "of": {"face": "(1 1 0)", "terminations": ["P, with TiP at 0.62 Å beneath it as cut", "TiP, with 2 Ti at 0.69 Å beneath it as cut"]}, "method": {"name": "r²SCAN on a slab", "program": "dft", "known_error": "In our r²SCAN tests, work functions were 0.2 eV too low on average and up to 0.7 (37 faces of 16 crystals), and five elements' mean surface energies within 21% of measurement; compounds' are untested."}, "notes": ["The surface stress is rough: in our test on one face of a metal, it went from 0.8 to 1.9 N/m with the mesh and the thickness.", "The cut breaks 30.9 Ti–P (2.45 to 2.69 Å) and 15.4 Ti–Ti (2.87 to 3.21 Å) bonds per nm², for the two new faces together.", "The slab's two sides differ, so its energy and stress are their means, and any pair of numbers is in the order of the terminations.", "The slab is bare and stoichiometric. A learned potential (PET-OMat) chose its cut and starting positions, from which r²SCAN relaxed it, with its middle held. A reconstruction may have been missed, and no other thickness was tried."], "values": {"mean_surface_energy_J_per_m2": 1.79, "work_function_eV": [4.48, 3.89], "mean_tensile_surface_stress_averaged_over_directions_N_per_m": 1.2, "outer_atoms_move_out_from_slab_middle_A": [{"P": -0.04}, {"P": 0.07, "Ti": -0.16}]}, "structure": {"cell": {"a": 7.412}, "sites": [["Ti", "16c", 0.0686, 0.0686, 0.0686], ["P", "12a", 0.375, 0, 0.25]], "relaxed_in": "r²SCAN", "starting_structure": "a measured one from the Crystallography Open Database", "slab": {"atoms": 28, "thickness_A": 10.5, "surface_cell": {"a": 6.42, "b": 6.42, "gamma": 109.5}}}, "ground_state": {"method": "r²SCAN", "program": "dft", "energy_above_hull_meV_per_atom": 39, "magnetic_order": "none"}, "notes_on_the_results": {"notes": ["Another cut of this face gives 1.87 J/m².", "Another cut of this face gives 1.78 J/m²."]}, "run_times": {"this_property": ["The learned potential PET-OMat, first guess at the structure, which DFT may not use (14 atoms): 7 s on 4 vCPUs (Intel Xeon).", "The learned potential PET-OMat, screening and relaxations of candidate slabs, 3 runs (at most 112 atoms): from 46 s (1 face) to 1.8 min (8 faces) on 16 vCPUs, summing to 3.7 min.", "r²SCAN relaxation in a fixed cell, 8 runs (cell with vacuum): from 53 s (42 atoms, 25 k-points, 5 steps) to 4.3 min (84 atoms, 15 k-points, 5 steps) on 16 vCPUs (AMD EPYC), summing to 17 min.", "r²SCAN single point, 10 runs: from 72 s (42 atoms, 64 k-points, cell with vacuum) to 3.5 min (70 atoms, 40 k-points, cell with vacuum) on 16 vCPUs (AMD EPYC), summing to 23 min.", "r²SCAN single point, 3 runs (14 atoms): from 2.7 min (1,053 k-points) to 5.5 min (1,120 k-points) on 4 vCPUs (AMD EPYC), summing to 11 min.", "Together these used 12 vCPU-hours.", "These runs were for 8 cuts of its faces together."]}}